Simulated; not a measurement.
{"formula": "Na3As", "space_group": "P6_3cm", "property": "refractive index and optical absorption", "method": {"name": "r²SCAN by independent particles, moved to HSE06's gap, without excitons, local fields, phonons or spin–orbit coupling", "program": "dft", "known_error": "In our tests on 54 crystals with direct gaps over 1.2 eV, it missed the refractive index measured below the gap by 3% on average, while Abbe numbers were about a quarter too high, and absorption near the edge was often only half the measured."}, "caution": "Some of these results are doubtful; see the notes after them.", "structure": {"cell": {"a": 8.738, "c": 8.962}, "sites": [["Na", "2a", 0, 0, 0], ["Na", "4b", "1/3", "2/3", 0.0531], ["Na", "6c", 0.3074, 0, 0.2036], ["Na", "6c", 0.3563, 0, 0.866], ["As", "6c", 0.3315, 0, 0.5348]], "relaxed_in": "r²SCAN", "starting_structure": "a calculated one from the Materials Project"}, "values": {"refractive_index_at_long_wavelengths": 2.75, "electronic_permittivity": 7.54, "refractive_index_at_589_nm": 3.1, "refractive_index_at_589_nm_by_polarisation": {"across c": 3.04, "along c": 3.22}, "birefringence_at_long_wavelengths": 0.026, "birefringence_at_589_nm": 0.182, "abbe_number": null, "onset_of_direct_absorption_at_1_per_μm_eV": 0.79, "onset_above_band_gap_eV": 0.07, "onset_of_direct_absorption_at_10_per_μm_eV": 2.25, "direct_absorption_at_589_nm_per_μm": 9.0, "efficiency_of_an_ideal_solar_cell_0.5_μm_thick_by_direct_absorption_percent": 22.4}, "ground_state": {"method": "r²SCAN", "program": "dft", "energy_above_hull_meV_per_atom": 0, "magnetic_order": "none"}, "notes_on_the_results": {"notes": ["Every transition is moved up by 0.06 eV, which makes the least direct gap 0.72 eV, as in HSE06. That is also its band gap.", "The transition across r²SCAN's least direct gap, at Γ, is allowed: its Kane energy 2|p|²/m is 4.33 eV, as a mean over polarisations (6.5 across c and 0.00 along c). That is summed over the 2 transitions within about 0.03 eV of the lowest.", "Some polarisation reaches 1 per μm at 0.76 eV, and at 0.98 eV all of them do, a spread of 0.22 eV. By axis, it is first reached at 0.76 eV across c and 0.98 eV along c.", "Up to 8 eV, the mean ε₂, smoothed by 0.1 eV, has peaks of 12 at 2.9 eV and 7.3 at 4.7 eV.", "Light of 589 nm lies above the direct gap, so the index there is the real part of a complex one, which we haven't tested and which can change fast with the wavelength. The mean index rises by 0.6887 from 656 to 486 nm, for an Abbe number of 3.1, which doesn't count, since the crystal absorbs at or near those wavelengths.", "Sunlight (AM1.5G) offers 59.6 mA/cm² above the band gap of 0.72 eV, of which a film 500 nm thick on a mirror, with no reflection at its front, absorbs 55.2. With only the radiative loss of a perfect absorber with that gap, a film's efficiency would be 22.4%.", "Spin–orbit coupling, which is left out, narrows the band gap by 0.07 eV, and may move the onsets by as much.", "The onsets share the error of HSE06's gap. In our tests on 27 semiconductors to which it gave under 1 eV, HSE06 missed the measured gap by 0.2 eV on average.", "The remaining notes are on the crystal's structure and ground state.", "At its size, the gap in r²SCAN is typically 20 to 40% too narrow, by our tests, and can be under half the real one."]}, "run_times": {"this_property": ["HSE06 single point with band energies (24 atoms, 3×3×3 k-mesh, bands at 4 k-points): 68 s on 16 vCPUs (AMD EPYC).", "r²SCAN single point with independent-particle optics (24 atoms, 4×4×4 k-mesh, 234 bands, k·p interpolation between the k-points): 2.2 min on 4 vCPUs (AMD EPYC).", "r²SCAN single point with independent-particle optics (24 atoms, 4×4×4 k-mesh, 1 k-point for the optics, 36 empty bands): 52 s on 4 vCPUs (AMD EPYC).", "Together these used 31 vCPU-minutes."]}}